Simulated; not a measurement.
{"fragment": "Al(C2H5)(EtCp)", "formula": "AlC9H14", "abbreviations": {"EtCp": "ethylcyclopentadienyl, C7H9"}, "face": "RuAl(100)", "about": "Part of a network of reactions for the thermal atomic layer deposition of RuAl on itself. The slab was cut from the crystal at rev-vdW-DF2's lattice (a = 2.993 Å), and is 8.8 Å thick, with its lowest 57% of atoms held and Al outermost. In rev-vdW-DF2 it had the lowest surface energy of 8 endings of 5 low-index faces that aren't polar, each in its smallest cell, at chemical potentials midway between those of the film's equilibria with its two neighbouring solids. In rev-vdW-DF2's tests of this slab with Cl, CO and an adatom, a finer k-mesh than the energies' moved an energy of adsorption by up to 0.02 eV (0.9%), a wider cell (where the site was the same) by 0.02 eV (0.9%), and more held layers by 0.02 eV (1.2%), where the percentages are of those energies' mean size.", "method": "Plane-wave PAW DFT. rev-vdW-DF2 made the structures and vibrations, from starts that learned potentials proposed, and r²SCAN+rVV10, optB88-vdW and RPBE are single points on those structures. optB88-vdW is close kin to rev-vdW-DF2, so their agreement shows little, and RPBE has no dispersion, so it binds large fragments too weakly. A star marks what is adsorbed. Each fragment is alone in its cell on a clean face, where a film that grows is crowded and rough. Energies are electronic, with no zero-point energy unless they say so. The slab is Al72Ru54, with its lowest 72 atoms held, in a cell of 1.61 nm² by 27.5 Å, with a dipole correction. Its k-mesh is 2×2 shifted for structures and 3×3 for energies, which are extrapolated from a Gaussian smearing of 0.2 eV. Each energy had a search for lower electronic states. rev-vdW-DF2's also tested for a magnet, and the other methods have spin only where it found one. Free molecules and solids were relaxed in rev-vdW-DF2 too, in cells and meshes of their own, and each method has one cutoff for them and the slab. Atoms count as bonded within 1.22 times the sum of their covalent radii plus 0.1 Å, and hollows of different stacking aren't told apart. Wavenumbers are with the slab held still, so by the reduced mass the stretch of a bond to one of its atoms is too low, by up to about half where that atom is much the lighter.", "search": "The learned potential PET-MAD relaxed 112 starts, which were made by docking it at random sites. It then tried 96 changes to the lowest. Another learned potential relaxed 144 more starts. DFT relaxed 4 of the proposed structures.", "known_errors": ["Against 9 binding energies of H, O and small molecules on Ru, Rh and Ir, derived from measurements, the mean absolute error was 0.33 eV (29% of the mean size) in rev-vdW-DF2, 0.49 (43%) in r²SCAN+rVV10, 0.33 (29%) in optB88-vdW and 0.29 (25%) in RPBE. In rev-vdW-DF2, all of them were too strong. RPBE's error is mostly that of NH₃ and two alkanes, which it binds too weakly or not at all. In rev-vdW-DF2, 7 differences between them of over 0.2 eV (0.61 on average) were 25% off, and 100% had the right sign. So rev-vdW-DF2 missed our pass mark (0.2 eV and 25%, with differences under 50% off and 85% right in sign). Trends between faces are barely tested. No measured case had a halogen, a precursor or a large ligand, or was on Mo or a compound.", "In all 26 whole reactions that were checked against tabulated enthalpies (of metal halides, carbonyls and RuO₄), all four methods put the way from the gaseous precursor to the film too far uphill, by a mean 1.6 to 1.9 eV a molecule (47% to 57% of the mean size). Their spread doesn't show this error, and how it's shared among the steps is unknown.", "A random 75 early fragments were searched again, about three times as hard and from another seed. In rev-vdW-DF2 that found a state over 0.1 eV lower (3% of a mean formation energy) in 6 of them, by at most 0.8 eV. The larger ones among them had had about 50 to 65 starts on PET-MAD, where later ones have 112."], "formation_energy_eV": {"reaction": "Al(solid) + 9 CH4(g) → Al(C2H5)(EtCp)* + 11 H2(g)", "rev-vdW-DF2": 7.22, "r²SCAN+rVV10": 8.32, "optB88-vdW": 7.02, "RPBE": 9.85, "range": "2.83 eV, 35% of their mean size (1.30 eV without RPBE)", "signs": "agree"}, "in_rev-vdW-DF2": {"bonded": "Al to 4 Al and 1 Ru; C to 1 Al (×3)", "bonds_to_the_slab_Å": {"Al1–Ru(s)": [2.51], "Al1–Al(s)": [2.52, 2.58, 2.86, 2.93], "C17–Al(s)": [2.27], "C19–Al(s)": [2.26], "C21–Al(s)": [2.12]}, "own_bonds_Å": {"Al1–C2": 1.99, "C2–C5": 1.54, "C9–C13": 1.54, "C13–C16": 1.5, "Al1–C17": 2.14, "C16–C17": 1.51, "Al1–C19": 2.15, "C17–C19": 1.6, "C19–C21": 1.57, "C16–C23": 1.38, "C21–C23": 1.46}, "bader_charge_e": -1.06, "bader_charges_e": {"Al1": 1.99, "C2": -0.64, "C5": 0.02, "C9": 0.03, "C13": 0.05, "C16": -0.17, "C17": -0.77, "C19": -0.79, "C21": -0.49, "C23": -0.12}, "work_function_eV": {"clean": 3.39, "with_it": 3.32}, "d_band_centre_of_the_bonded_atoms_when_clean_eV": -1.23, "largest_move_of_a_slab_atom_Å": 0.33, "poses_and_their_eV_above_it_on_the_structures_mesh": [["Al to 4 Al and 1 Ru; C to 1 Al (×3)", 0.0], ["Al to 4 Al and 1 Ru; C to 1 Al (×3)", 0.04], ["Al to 4 Al and 1 Ru; C to 1 Al (×3)", 0.63]], "structure_Å": "Al1 0.00 0.00 1.59; C2 0.77 -0.87 3.20; H3 0.75 -1.97 3.09; H4 0.11 -0.64 4.06; C5 2.21 -0.43 3.51; H6 2.91 -0.70 2.70; H7 2.61 -0.89 4.43; H8 2.29 0.67 3.64; C9 -0.15 4.25 4.49; H10 0.52 3.38 4.62; H11 0.38 5.14 4.87; H12 -1.04 4.08 5.12; C13 -0.54 4.44 3.02; H14 -1.16 5.35 2.92; H15 0.38 4.62 2.43; C16 -1.30 3.26 2.46; C17 -0.65 1.91 2.29; H18 0.00 1.75 3.17; C19 -1.86 0.88 2.22; H20 -1.94 0.30 3.16; C21 -3.14 1.79 2.10; H22 -3.97 1.44 2.73; C23 -2.67 3.13 2.45; H24 -3.35 3.96 2.66; Ru(s) 0.21 -0.10 -0.91; Al(s) 0.17 2.16 0.19; Al(s) 2.46 -0.12 0.00; Al(s) -2.08 -0.03 0.16; Al(s) 0.25 -2.36 0.00; Al(s) -3.94 1.99 0.15"}, "run_times": ["a search for a fragment's poses with the learned potential PET-MAD (150 atoms): 1,124 s on 16 vCPUs (AMD EPYC).", "relaxations with a learned potential, and not DFT (150 atoms): 24 s on one shared H100.", "rev-vdW-DF2 relaxation of a slab, 5 runs (126 to 150 atoms): 84 to 548 s each on 16 vCPUs (AMD EPYC, Intel Xeon).", "rev-vdW-DF2 single point on a slab, with a search for lower electronic states, 3 runs (126 to 150 atoms): 52 to 442 s each on 16 vCPUs (AMD EPYC, Intel Xeon).", "r²SCAN+rVV10 single point on a slab, with a search for lower electronic states, 2 runs (126 to 150 atoms): 200 to 325 s each on 16 vCPUs (AMD EPYC).", "optB88-vdW single point on a slab, with a search for lower electronic states, 2 runs (126 to 150 atoms): 91 to 94 s each on 16 vCPUs (AMD EPYC).", "RPBE single point on a slab, with a search for lower electronic states, 2 runs (126 to 150 atoms): 63 to 130 s each on 16 vCPUs (AMD EPYC, Intel Xeon).", "rev-vdW-DF2 force constants of an adsorbate by finite differences in the DFT code, 4 runs (150 atoms): 1,008 to 3,004 s each on 16 vCPUs (AMD EPYC, Intel Xeon)."]}